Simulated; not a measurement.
{"formula": "Na3Pa2NbN6", "space_group": "C2/m", "property": "refractive index and optical absorption", "method": {"name": "r²SCAN by independent particles, moved to HSE06's gap, without excitons, local fields, phonons or spin–orbit coupling", "program": "dft", "known_error": "In our tests on 54 crystals with direct gaps over 1.2 eV, it missed the refractive index measured below the gap by 3% on average, while Abbe numbers were about a quarter too high, and absorption near the edge was often only half the measured."}, "notes": ["If p, d or f levels of Pa form a band edge, spin–orbit coupling mixes them, which can brighten a weak or forbidden transition, though not one that parity forbids, and can shrink the spread between polarisations. r²SCAN misplaces the f levels of Pa, so the transitions from or to them are unreliable.", "The onsets share the error of HSE06's gap. In our three tests on gaps that end in an empty f level, HSE06 without spin–orbit coupling lay 0 to 1.1 eV above the measured optical gap.", "The remaining notes are on the crystal's structure and ground state.", "Few compounds of Pa have been made, so a missing competing phase is likelier than usual.", "The gap in r²SCAN is typically 20 to 30% too narrow, by our tests.", "With spin–orbit coupling a gap in r²SCAN is usually too narrow, so it needn't be nearer the real one than the gap without."], "caution": "Some of these results are doubtful; see the notes after them.", "structure": {"cell": {"a": 5.915, "b": 10.262, "c": 5.969, "beta": 108.95}, "sites": [["Na", "2a", 0, 0, 0], ["Na", "4g", 0, 0.3435, 0], ["Pa", "4h", 0, 0.1669, 0.5], ["Nb", "2d", 0, 0.5, 0.5], ["N", "4i", 0.2444, 0, 0.6877], ["N", "8j", 0.22, 0.3419, 0.6886]], "relaxed_in": "r²SCAN", "starting_structure": "a calculated one from the Alexandria database"}, "values": {"refractive_index_at_long_wavelengths": 2.62, "electronic_permittivity": 6.86, "refractive_index_at_589_nm": 2.85, "refractive_index_at_589_nm_by_polarisation": {"perpendicular to the ab plane": 2.34, "along a": 3.07, "along b": 3.07}, "birefringence_at_long_wavelengths": 0.574, "birefringence_at_589_nm": 0.731, "abbe_number": null, "onset_of_direct_absorption_at_1_per_μm_eV": 2.86, "onset_above_band_gap_eV": 0.53, "onset_of_direct_absorption_at_10_per_μm_eV": 3.09, "direct_absorption_at_589_nm_per_μm": 0, "efficiency_of_an_ideal_solar_cell_0.5_μm_thick_by_direct_absorption_percent": 6.0}, "ground_state": {"method": "r²SCAN", "program": "dft", "energy_above_hull_meV_per_atom": 29, "magnetic_order": "none"}, "notes_on_the_results": {"notes": ["Every transition is moved up by 0.80 eV, which makes the least direct gap 2.47 eV, as in HSE06. The band gap in HSE06 is 2.33 eV, and without phonons nothing is absorbed between the two.", "The transition across r²SCAN's least direct gap, at Γ, is forbidden or nearly so: its Kane energy 2|p|²/m is under 0.01 eV. The first transition at that point whose mean Kane energy is 1 eV or more lies 1.47 eV higher.", "Direct absorption that is under 1 per μm, but can still matter in a thick piece, begins at the least direct gap of 2.47 eV.", "Some polarisation reaches 1 per μm at 2.72 eV, and at 2.96 eV all of them do, a spread of 0.25 eV. The first polarisation lies at 46° from c and the last at 13° from a, 77° apart.", "Up to 9 eV, the mean ε₂, smoothed by 0.1 eV, has peaks of 8.2 at 3.5 eV, 8.9 at 4.3 eV and 6.0 at 7.0 eV.", "The mean index rises by 0.2473 from 656 to 486 nm, for an Abbe number of 7.5, which doesn't count, since the crystal absorbs at or near those wavelengths.", "Sunlight (AM1.5G) offers 8.5 mA/cm² above the band gap of 2.33 eV, of which a film 500 nm thick on a mirror, with no reflection at its front, absorbs 3.3 by direct transitions. With only the radiative loss of a perfect absorber with that gap, a film's efficiency would be 6.0%.", "Spin–orbit coupling, which is left out, narrows the least direct gap by 0.09 eV, and may move the onsets by as much."]}, "run_times": {"this_property": ["HSE06 single point with band energies (12 atoms, 4×4×4 k-mesh, bands at 2 k-points): 59 s on 16 vCPUs (Intel Xeon).", "r²SCAN single point with independent-particle optics (12 atoms, 96 k-points, 48-point k-mesh for the optics, 114 bands, k·p interpolation between the k-points): 2.0 min on 4 vCPUs (Intel Xeon).", "r²SCAN single point with independent-particle optics (12 atoms, 96 k-points, 1 k-point for the optics, 47 empty bands): 30 s on 4 vCPUs (Intel Xeon).", "Together these used 26 vCPU-minutes."]}}